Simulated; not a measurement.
{"formula": "CuI", "space_group": "F-43m", "property": "sound speeds, the Debye temperature, and rough estimates of the thermal conductivity", "method": {"name": "Christoffel's equation for sound, starting from the crystal as relaxed in revPBE", "program": "dft", "run_in": "revPBE", "by_quantity": ["Debye temperature, longitudinal speed of sound, transverse speed of sound: revPBE, from the elastic constants"], "in_general": "The elastic constants, from strained cells in the ground state's own method, give the speeds and the Debye temperature. Cahill's model gives the conductivity of a glass, and Slack's formula a rough one for the crystal, with no scattering calculated and the anharmonicity guessed from Poisson's ratio. In our test on 51 measured crystals, with r²SCAN's elastic constants, Slack's was typically off by a factor of 2.6, either way. The ground state's own program gives the stresses. Our own scripts fit the elastic constants to them, and apply the published formulas."}, "values": {"longitudinal_sound_speed_of_a_polycrystal_in_km/s": 3.1, "shear_sound_speed_of_a_polycrystal_in_km/s": 1.63, "Debye_mean_of_the_sound_speeds_in_km/s": 1.8, "highest_sound_speed_in_any_direction_in_km/s": 3.34, "lowest_sound_speed_in_any_direction_in_km/s": 1.25, "acoustic_impedance_of_a_polycrystal_in_MRayl": 16.8, "Debye_temperature_from_the_elastic_constants_in_K": 174, "least_lattice_thermal_conductivity_at_300_K_by_Cahill's_model_in_W/(m_K)": 0.36, "lattice_thermal_conductivity_at_300_K_by_Slack's_formula_in_W/(m_K)": 3.0}, "structure": {"cell": {"a": 6.161}, "sites": [["Cu", "4a", 0, 0, 0], ["I", "4c", 0.25, 0.25, 0.25]], "relaxed_in": "revPBE", "starting_structure": "a measured one from the Crystallography Open Database"}, "notes_on_the_results": {"notes": ["Sound, from the elastic constants by the DFT code's revPBE: in a polycrystal 3.10 km/s lengthwise and 1.63 in shear, from a bulk modulus of 32.9 GPa, a shear modulus of 14.4 GPa and a density of 5.41 g/cm³. Its acoustic impedance is 16.8 MRayl.", "The three waves' speeds in km/s are 2.86, 1.94 and 1.94 along a. Over all directions they range from 1.25 to 3.34.", "Debye temperature: 174 K, from a mean speed of 1.80 km/s, which is over the single crystal's directions and weights the slowest waves most.", "Cahill's model gives 0.36 W/(m K) at 300 K for the conductivity that its lattice would have as a glass, which is roughly the least that it could have.", "Slack's formula gives 3 W/(m K) at 300 K, for 2 atoms in the primitive cell and a Grüneisen parameter of 1.83, which is only guessed from Poisson's ratio, 0.31. No scattering of phonons was calculated."]}, "run_times": {"this_calculation": ["revPBE relaxation in a fixed cell for the elastic constants, 2 runs (2 atoms, 7×7×7 k-mesh, 3 steps): 6 s each on 4 vCPUs (Intel Xeon)."]}}